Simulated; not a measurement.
{"formula": "YbAg2", "space_group": "I4/mmm", "property": "surface energy and work function", "of": {"face": "(1 0 1)", "termination": "Ag, with Yb at 1.11 Å beneath it as cut"}, "method": {"name": "r²SCAN on a slab", "program": "dft", "known_error": "In our r²SCAN tests on four faces of Fe and Ni, work functions were 0.25 to 1.0 eV too low, and Fe's mean surface energy matched measurement; other magnets' are untested."}, "notes": ["The slab was started in the crystal's magnetic order, and no other was tried at the face.", "The surface stress is rough: in our test on one face of a metal, it went from 0.8 to 1.9 N/m with the mesh and the thickness.", "The slab is bare and stoichiometric. A learned potential (PET-OMat) chose its cut and starting positions, from which r²SCAN relaxed it. A reconstruction may have been missed, and no other thickness was tried.", "The values leave out spin–orbit coupling.", "The remaining notes are on the crystal's structure and ground state.", "A real form can lie above another if it is made at high pressure or temperature. DFT can also misrank two forms, as r²SCAN puts rutile above anatase, and hcp Co above bcc.", "r²SCAN binds trivalent Yb too weakly, by about 0.6 eV for each Yb atom beyond its usual error, and divalent YbCl₂ by 0.4, in our tests against measurement. It also puts Yb's filled 4f levels too high, which narrows the gap of a compound of divalent Yb or closes it."], "caution": "Some of these results are doubtful; see the notes after them.", "structure": {"cell": {"a": 3.674, "c": 9.452}, "sites": [["Yb", "2a", 0, 0, 0], ["Ag", "4e", 0, 0, 0.3247]], "relaxed_in": "r²SCAN", "starting_structure": "a calculated one from the Materials Project", "slab": {"atoms": 18, "thickness_A": 10.3, "surface_cell": {"a": 5.39, "b": 7.35, "gamma": 70.1}}}, "values": {"surface_energy_J_per_m2": 1.11, "work_function_eV": 3.84, "tensile_surface_stress_averaged_over_directions_N_per_m": -0.5, "outer_atoms_move_out_from_slab_middle_A": {"Ag": -0.25}}, "ground_state": {"method": "r²SCAN", "program": "dft", "energy_above_hull_meV_per_atom": 34, "magnetic_order": "antiferromagnetic", "kind_of_order_is_decided_in_this_method": false}, "notes_on_the_results": {"notes": ["Those differ slightly, which adds to the error of any difference between the runs, and can by itself fail a check.", "The cut breaks 21.5 Yb–Ag (3.08 Å) and 16.1 Ag–Ag (2.96 to 3.31 Å) bonds per nm², for the two new faces together.", "Another cut of this face gives 1.12 J/m², as the mean of its two sides.", "Another cut of this face gives 1.08 J/m², as the mean of its two sides.", "The remaining notes are on the crystal's structure and ground state.", "The crystal lies 34 meV per atom above another structure of this formula, one from the Materials Project in space group Imma.", "The magnetic order is undecided, since the lowest states are too close to rank with confidence. DFT often gives a metal weak moments that the real one lacks, so this one's may not be real.", "Spin–orbit coupling takes the ground state's density of states at the Fermi level from 1.09 to 1.88 per eV per atom. So large a change may come from a sharp peak, and is then unreliable."]}, "run_times": {"this_property": ["The learned potential PET-OMat, first guess at the structure, which DFT may not use (6 atoms): 9 s on 4 vCPUs (AMD EPYC).", "The learned potential PET-OMat, screening and relaxations of candidate slabs, 3 runs (at most 96 atoms): from 30 s (1 face) to 2.4 min (12 faces) on 16 vCPUs, summing to 3.4 min.", "r²SCAN relaxation in a fixed cell (12 atoms, 49 k-points, spin-polarised, cell with vacuum, 5 steps): 4.3 min on 16 vCPUs (AMD EPYC).", "r²SCAN single point, 3 runs (spin-polarised): from 94 s (6 atoms, 1,573 k-points) to 2.5 min (12 atoms, 121 k-points, cell with vacuum) on 16 vCPUs, summing to 5.7 min.", "r²SCAN single point (18 atoms, 121 k-points, spin-polarised, cell with vacuum): 29 min on 32 vCPUs (Intel Xeon).", "r²SCAN relaxation in a fixed cell, 4 runs (spin-polarised, cell with vacuum): from 25 s to 2.9 min (both of those: 18 atoms, 35 k-points, 4 steps) on 16 vCPUs, summing to 5.6 min.", "r²SCAN single point, with its SCF unconverged (18 atoms, 121 k-points, spin-polarised, cell with vacuum): 6.3 min on 16 vCPUs (AMD EPYC).", "r²SCAN single point, 5 runs (spin-polarised): from 31 s (6 atoms, 1,672 k-points) to 7.7 min (36 atoms, 48 k-points, cell with vacuum) on 16 vCPUs, summing to 19 min.", "Together these used 27 vCPU-hours.", "These runs were for 5 cuts of its faces together."]}}